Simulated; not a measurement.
{"formula": "Sr3Pd2Sn4", "space_group": "C2/m", "property": "surface energy and work function", "of": {"face": "(0 1 0)", "termination": "Sr3Pd2Sn4, with Sr3Pd2Sn4 at 2.41 Å beneath it as cut"}, "method": {"name": "r²SCAN on a slab", "program": "dft", "known_error": "In our r²SCAN tests, work functions were 0.2 eV too low on average and up to 0.7 (37 faces of 16 crystals), and five elements' mean surface energies within 21% of measurement; compounds' are untested."}, "notes": ["The surface stress is rough: in our test on one face of a metal, it went from 0.8 to 1.9 N/m with the mesh and the thickness.", "The cut breaks 15.8 Sr–Sn (3.38 to 3.54 Å), 7.9 Sr–Pd (3.36 to 3.43 Å), 4.0 Pd–Sn (2.76 Å) and 2.0 Sn–Sn (3.08 Å) bonds per nm², for the two new faces together.", "The slab is bare and stoichiometric. A learned potential (PET-OMat) chose its cut and starting positions, from which r²SCAN relaxed it. A reconstruction may have been missed, and no other thickness was tried.", "The values leave out spin–orbit coupling."], "structure": {"cell": {"a": 11.629, "b": 4.819, "c": 9.379, "beta": 111.91}, "sites": [["Sr", "2a", 0, 0, 0], ["Sr", "4i", 0.3217, 0, 0.3696], ["Pd", "4i", 0.4043, 0, 0.7315], ["Sn", "4i", 0.0216, 0, 0.35], ["Sn", "4i", 0.2598, 0, 0.9031]], "relaxed_in": "r²SCAN", "starting_structure": "a calculated one from the Alexandria database", "slab": {"atoms": 45, "thickness_A": 12.0, "surface_cell": {"a": 9.38, "b": 11.63, "gamma": 111.9}}}, "values": {"surface_energy_J_per_m2": 0.77, "work_function_eV": 3.56, "tensile_surface_stress_averaged_over_directions_N_per_m": 0.5, "outer_atoms_move_out_from_slab_middle_A": {"Sr": -0.04, "Pd": -0.35, "Sn": {"least": -0.04, "greatest": 0.17}}}, "ground_state": {"method": "r²SCAN", "program": "dft", "energy_above_hull_meV_per_atom": 37, "magnetic_order": "none"}, "run_times": {"this_property": ["The learned potential PET-OMat, first guess at the structure, which DFT may not use (9 atoms): 12 s on 4 vCPUs (Intel Xeon).", "The learned potential PET-OMat, screening and relaxations of candidate slabs, 3 runs (at most 112 atoms): from 47 s (1 face) to 5.4 min (15 faces) on 16 vCPUs (AMD EPYC), summing to 7.7 min.", "r²SCAN relaxation in a fixed cell, 5 runs (cell with vacuum): from 26 s (18 atoms, 64 k-points, 5 steps) to 90 s (54 atoms, 16 k-points, 7 steps) on 16 vCPUs, summing to 5.0 min.", "r²SCAN single point, 9 runs: from 24 s (18 atoms, 144 k-points, cell with vacuum) to 3.2 min (54 atoms, 36 k-points, cell with vacuum) on 16 vCPUs, summing to 10 min.", "Together these used 6.1 vCPU-hours.", "These runs were for 5 cuts of its faces together."]}}